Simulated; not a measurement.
{"formula": "Sr2Ca2Pd3", "space_group": "C2/m", "property": "Bader charges", "method": {"name": "r²SCAN, with Bader's analysis of the density", "program": "our DFT code", "known_error": "In our tests on over 100 crystals, our DFT code's and VASP's mean charges of an element differed by 0.01 e in the median, and by about 0.3 e at most, in perchlorates, where our DFT code's match a calculation with all the electrons."}, "notes": ["Sites are numbered by element in the order of the structure's list, and are given only where an element's atoms differ by 0.05 e or more.", "A Bader charge is not an oxidation state: in a salt it's usually smaller, and in an alloy it also counts how the atoms share the space.", "Our own script averages the atoms' charges, and gives any maximum of the density on a bond between two like atoms of a non-metal or metalloid to those atoms.", "Electrons between the atoms, as in an electride, count as an atom's unless the density has a maximum there."], "values": {"mean_charges_e": {"Sr": 1.24, "Ca": 1.26, "Pd": -1.67}, "charges_of_unlike_sites_e": {"Pd1": -1.74, "Pd2": -1.63}, "mean_basin_volumes_Å3": {"Sr": 22.1, "Ca": 15.9, "Pd": 37.7}}, "structure": {"cell": {"a": 11.827, "b": 4.555, "c": 9.039, "beta": 129.05}, "sites": [["Sr", "4i", 0.0843, 0, 0.3829], ["Ca", "4i", 0.3224, 0, 0.9331], ["Pd", "2a", 0, 0, 0], ["Pd", "4i", 0.3523, 0, 0.327]], "relaxed_in": "r²SCAN", "starting_structure": "a calculated one from the Alexandria database"}, "ground_state": {"method": "r²SCAN", "program": "our DFT code", "energy_above_hull_meV_per_atom": 64, "magnetic_order": "none"}, "run_times": {"this_property": ["Our DFT code, r²SCAN single point with Bader charges (7 atoms, 540 k-points): 14 s on 16 vCPUs (AMD EPYC)."]}}